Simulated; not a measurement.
{"formula": "YAgTe2", "space_group": "P-42_1m", "property": "point defect", "of": {"defect": "interstitial Y"}, "method": {"name": "HSE06 supercell at one k-point, with the atoms held where r²SCAN+rVV10 left them after a search in PBEsol, and corrected for its size", "program": "VASP 6.6.1, with our DFT code for the band gap and the permittivities, and pydefect 0.10.1 for the correction", "known_error": "This sort of defect wasn't checked systematically, but donors' levels deeper than 0.1 eV were 0.3 eV from measured ones on average, and anion vacancies' 0.5 eV."}, "notes": ["Charges from +3 to +1 were calculated, in a supercell of 48 atoms whose images lie 10.1 Å apart. There, at one mean-value k-point, away from Γ, VASP relaxed ten defect structures with PBEsol, and then, with r²SCAN+rVV10, the best at each charge that the defect held. A relaxation stops, often at its first step in the second functional, once it is predicted to gain under 4 meV more in the first or 8 meV in the second, and that gain is counted. One that runs out of steps may have up to 50 meV left. The size correction (after Kumagai and Oba) uses a static permittivity of 16.3 to 17.8 by axis.", "The remaining notes are on the crystal's structure and ground state.", "r²SCAN+rVV10 puts Cu's and Ag's filled d levels too high, so such a compound's gap is typically 0.6 to 1.1 eV too narrow, and can close."], "caution": "Some of these results are doubtful; see the notes after them.", "values": {"host_band_gap_eV": 1.45, "stable_charges": [3, 2, 1, 0], "further_charges_may_be_stable": true, "transition_levels": [{"charges": "+3/+2", "above_valence_band_eV": 0.9, "below_conduction_band_eV": 0.54}, {"charges": "+2/+1", "above_valence_band_eV": 1.3, "below_conduction_band_eV": 0.15}, {"charges": "+1/0", "above_valence_band_eV": null, "below_conduction_band_eV": null}]}, "structure": {"cell": {"a": 7.114, "c": 4.633}, "sites": [["Ag", "2a", 0, 0, 0], ["Y", "2c", 0, 0.5, 0.2001], ["Te", "4e", 0.2026, 0.7026, 0.7129]], "relaxed_in": "r²SCAN+rVV10", "starting_structure": "a calculated one from the Materials Project"}, "ground_state": {"method": "r²SCAN+rVV10", "program": "our DFT code", "energy_above_hull_meV_per_atom": 2, "magnetic_order": "none"}, "notes_on_the_results": {"notes": ["VASP then ran HSE06 on four of the defect's structures and on the perfect cell, with the atoms held. Those are the states that were stable in r²SCAN or might become so, and the hybrid hasn't tested any other charge. The valence-band top is the perfect cell's highest level, moved by r²SCAN's step from its k-point to the true top, and the gap of 1.4 eV is HSE06's by our DFT code. These values leave out spin–orbit coupling, which narrows the ground state's gap by 0.03 eV.", "As the Fermi level rises through the gap, the defect's charge goes from +3 to +2, then +1, then 0. (+3/+2) lies 0.90 eV above the valence-band top and 0.54 eV below the conduction-band bottom. (+2/+1) lies 1.30 eV above the valence-band top and 0.15 eV below the conduction-band bottom. (+1/0) isn't settled: at a charge of 0, its electron might trap itself in so polar a crystal, and no distortion that would trap it was calculated. It isn't known whether the defect can turn negative.", "Counting from the valence-band top, the study from r²SCAN+rVV10's energies, in the same gap, has (+3/+2) at 0.87 eV; (+2/+1) at 1.20 eV; (+1/0) not settled.", "At a charge of +3, it has 6 Te at 2.94 to 3.24 Å and 2 Ag at 3.34 to 3.52 Å, and one Ag atom has moved 2.2 Å away from it. At a charge of +2, with one unpaired electron and 42% of the atoms' spin on one Y, it has 6 Te at 2.97 to 3.29 Å and 2 Ag at 3.26 to 3.59 Å, and one Ag atom has moved 2.2 Å away from it. At a charge of +1, it has 6 Te at 2.97 to 3.35 Å and 2 Ag at 3.18 to 3.60 Å, and one Ag atom has moved 2.1 Å away from it.", "Each charge's spin was chosen at a k-point that splits degenerate levels, and in PBEsol unless another came close there, so a higher one may be the true one. Only its likeliest places were calculated, so a lower one may have been missed. At a charge of +3, +2 and +1 it has pushed one Ag so far that it may have taken that atom's site, and left that atom as the interstitial. The two may then cost less apart. Only the nearest neighbours are listed, so longer bonds may be left out.", "In r²SCAN another spin lay about as low at a charge of +1. The hybrid wasn't run with that spin, so such a charge may be more stable than it seems here.", "The remaining notes are on the crystal's structure and ground state.", "Only estimates put some other structures of this formula higher, so one may still be lower. They rest on stored DFT results in our DFT code's r²SCAN, shifted by a fit to the scale of our DFT code's r²SCAN+rVV10. Only the shift depends on structures that a learned potential relaxed."]}, "run_times": {"this_property": ["Our DFT code, r²SCAN single point, 2 runs (8 atoms): 10 s (48 k-points) and 25 s (160 k-points) on 4 vCPUs.", "Our DFT code, r²SCAN single point with band energies, 5 runs (8 atoms): from 9 s (48 k-points, bands at 6 k-points) to 16 s (48 k-points, bands at 46 k-points) on 4 vCPUs, summing to 64 s.", "Our DFT code, HSE06 single point with band energies (8 atoms, 64 k-points, bands at 2 k-points): 65 s on 16 vCPUs (AMD EPYC).", "Our DFT code, r²SCAN DFPT Γ-point phonons, permittivity and Born charges with their ground state (8 atoms, 90 k-points, further k-points of its own for the field's response): 65 s on 16 vCPUs (AMD EPYC).", "pydefect, finite-size charge corrections, 24 runs: 2 to 5 s each on 4 vCPUs, summing to 56 s.", "Its runs, timed or not, include those on the perfect crystal, and the semilocal search for the defect's structures."]}}